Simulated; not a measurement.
{"formula": "Sr3ScAl2O8", "space_group": "C2/c", "property": "band gap", "method": {"name": "HSE06, without phonons or spin–orbit coupling", "program": "dft", "known_error": "We have no test on such magnets, and in our tests on 44 magnetic insulators of 3d metals HSE06 missed the measured gap by 0.7 eV on average."}, "notes": ["The least direct gap is taken within one spin.", "HSE06's band edges were sought on its k-mesh, at points where the ground state's bands lie at or near their edges, and where its own levels pointed to a narrower gap. So a place that symmetry doesn't fix is usually taken from those bands, and is only rough.", "Coordinates of k are in the reciprocal axes of the conventional cell.", "The remaining notes are on the crystal's structure and ground state.", "r²SCAN can choose the wrong magnetic order, or give one to a crystal that really has none."], "caution": "The crystal's structure or ground state is in some doubt; see the notes after the results.", "values": {"band_gap_eV": 2.23, "gap_type": "indirect", "valence_top_at": "Γ", "conduction_bottom_at": "near k = (0.01, 0.36, −0.02)", "least_direct_gap_eV": 2.36, "least_direct_gap_at": "zone-boundary point k = (1, 0, 0)", "sizes_of_the_largest_moments_within_atomic_spheres_μB": {"O": 0.41}}, "structure": {"cell": {"a": 17.096, "b": 5.617, "c": 9.734, "beta": 124.39}, "sites": [["Sr", "4e", 0, 0.6862, 0.25], ["Sr", "8f", 0.1697, 0.2292, 0.2505], ["Sc", "4c", 0.25, 0.25, 0], ["Al", "8f", 0.1139, 0.2457, 0.524], ["O", "8f", 0.0054, 0.3314, 0.0748], ["O", "8f", 0.134, 0.0311, 0.9648], ["O", "8f", 0.1702, 0.4588, 0.4773], ["O", "8f", 0.176, 0.2423, 0.7414]], "relaxed_in": "r²SCAN", "starting_structure": "a calculated one from the Alexandria database"}, "ground_state": {"method": "r²SCAN", "program": "dft", "energy_above_hull_meV_per_atom": 60, "band_gap_eV": 1.01, "magnetic_order": "ferromagnetic", "kind_of_order_is_decided_in_this_method": false}, "notes_on_the_results": {"notes": ["Both edges belong to the minority spin.", "The remaining notes are on the crystal's structure and ground state.", "The crystal's relaxation began in space group P-3m1 with 14 atoms in the primitive cell, and didn't keep that symmetry.", "The magnetic order is undecided, since the lowest states are too close to rank with confidence.", "The gap depends on the order: in r²SCAN and on the same k-points, another state, with opposed spins and no net moment, has a gap that is 0.05 eV wider."]}, "run_times": {"this_property": ["HSE06 single point with band energies (28 atoms, 24 k-points, bands at 5 k-points, spin-polarised): 68 s on 16 vCPUs (AMD EPYC)."]}}